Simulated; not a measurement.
{"formula": "Sr4Bi2O", "space_group": "I4/mmm", "property": "barrier to an ion's migration", "of": {"ion": "Sr", "charge": 2, "mechanism": "vacancy", "path": "the easiest"}, "method": {"name": "HSE06 in a supercell, on paths from nudged elastic bands in the learned potential PET-MAD", "program": "The DFT code, with UPET 0.3.1 and ASE 3.30 for the paths", "known_error": "In our tests on 21 barriers of charged defects in insulators, nearly all of them vacancies, HSE06 missed the measured one by 0.16 eV on average and was too low in 17, where r²SCAN missed by 0.13 eV."}, "notes": ["The barrier is the least energy, above the lowest form of one isolated vacancy, at which the hops that were found join into an endless path. The energy to make the vacancy, its binding to other defects, and zero-point motion are left out.", "The potential's own figures and the size corrections come from structures that the learned potential PET-MAD relaxed and DFT didn't. The potential was trained on r²SCAN, and has no notion of charge.", "Each energy has its own size correction, for the strain between the defect and its periodic copies, which the potential finds in a cell of 252 atoms.", "HSE06 samples the supercell's whole zone with one special k-point.", "An element's sites are numbered in the order in which the structure lists them.", "The search follows a limited number of forms and hops, and can miss a lower path.", "Fixed settings of the search for hops, unless a run says otherwise: BFGS relaxes the defect's forms to 0.015 eV/Å or for 150 steps, whichever comes first. Each hop is first relaxed halfway along, in up to 5 of the roomiest ways past the atoms in between. Only hops that may bear on a barrier, and a few more, get a band, by one of those ways. Another way gets one only if its middle lies below that band's top, so a lower way can be missed. A band starts with 5 to 9 images between its ends, and has springs of 1 eV/Å² and the improved tangent. FIRE moves it to 0.3 eV/Å or for 25 steps, and then, with its top image climbing and looser limits for the others, to 0.04 eV/Å or for 80 steps. A band that passes a resting place is split there. A top image that hasn't settled is then moved on its own, by BFGS. A hop is given up if its ends relax to other places, if over 0.12 eV/Å is left on its top image, or if an atom jumps over 2.2 Å between images. In a larger cell BFGS relaxes each form and saddle to 0.01 eV/Å or for 110 steps, with a saddle kept from moving along its unstable mode, or along its band if none is found. It counts as lost there if its fastest atom's distance to one of its 4 nearest neighbours changes by over 0.3 Å. Any band still running 120 minutes into the search is stopped, and so is any relaxation at 180 minutes.", "Fixed settings of the denser bands in PET-MAD: up to 12 hops that still have no saddle, and may decide the easiest path or the barrier that was asked for, get such bands from two starts, and keep the lower. Those have 7 to 35 images between their ends, whatever number the run has set, and springs of 5 eV/Å². FIRE moves them whole for up to 250 steps, and only then do their top images climb, by BFGS. They are given up 220 minutes into the search, and in this potential the search's other two limits on time are 180 minutes longer than usual.", "Fixed settings of DFT's correction of a hop: it takes up to 10 quasi-Newton steps, which start from the potential's force constants and move no atom over 0.2 Å. They end once the next is predicted to change the energy by under 0.02 eV, or 0.06 after the last that is allowed, and that change is added. A saddle whose first forces reach 0.15 eV/Å (rms) is also tested by a step off it, if any step is left. HSE06 takes its own such steps after the semilocal functional's, from that one's geometry and force constants wherever it has settled the cell.", "The values leave out spin–orbit coupling.", "The remaining notes are on the crystal's structure and ground state.", "Without spin–orbit coupling, the gap in r²SCAN+rVV10 of a compound of Pb, Bi or Po can be far wider than the real one, as it is in PbTe and Bi₂Te₃.", "With spin–orbit coupling a gap in r²SCAN+rVV10 is usually too narrow, so it needn't be nearer the real one than the gap without."], "values": {"barrier_eV": 0.83, "path_crosses_the_crystal": "in the ab plane", "hops_calculated_in_DFT": [{"between": "Sr1 and Sr1", "length_Å": 3.54, "direction": "along ⟨110⟩", "saddle_above_the_lowest_form_eV": 0.83}], "neighbours_of_the_moving_ion": {"at_the_limiting_saddle": "1 O at 2.22 Å and 2 Bi at 3.20 Å", "nearest_other_atom_there": "Sr at 3.58 Å", "nearest_O_there_had_they_not_moved": "1.83 Å", "nearest_O_when_it_is_on_its_lattice_site": "2 at 2.50 Å"}, "size_correction_in_the_barrier_eV": 0.01, "by_the_learned_potential_alone": {"barrier_eV": 0.95, "energies_along_the_limiting_hop_without_size_correction_eV": [0.01, 0.14, 0.66, 0.93, 0.65, 0.12, 0.0], "limiting_hop_bows_by_Å": 0.0}}, "structure": {"cell": {"a": 5, "c": 17.445}, "sites": [["Sr", "4c", 0, 0.5, 0], ["Sr", "4e", 0, 0, 0.1668], ["Bi", "4e", 0, 0, 0.361], ["O", "2a", 0, 0, 0]], "relaxed_in": "r²SCAN+rVV10", "starting_structure": "a calculated one from the Open Quantum Materials Database"}, "ground_state": {"method": "r²SCAN+rVV10", "program": "dft", "energy_above_hull_meV_per_atom": 0, "magnetic_order": "none"}, "notes_on_the_results": {"notes": ["The supercell has 63 atoms and repeats every 13.7 Å, with the crystal's lattice held. The vacancy is made by removing Sr²⁺, against a uniform background charge, so no polaron goes with it. The lattice is r²SCAN+rVV10's, and HSE06's own could give another barrier. Nothing is added to HSE06 for the dispersion forces that the ground state's method has. The potential has no notion of charge, so its own energies may be those of another charge.", "As the potential relaxes it, without DFT, the vacancy is lowest at Sr1. It is 0.46 eV higher at Sr2.", "For the vacancy, DFT's energy is that of a structure which the potential relaxed and DFT didn't, since DFT's forces on it were already small.", "For comparison, r²SCAN+rVV10 by the DFT code puts the limiting saddle 0.91 eV above the same form of the vacancy, with the same correction for the cell's size, where HSE06 has 0.83. r²SCAN+rVV10's forces were already small for the vacancy and the saddle, which it left as the potential had relaxed them.", "On the vacancy as the potential had relaxed it, HSE06 found forces of 0.04 eV/Å (rms), for which the change from relaxing, under 0.02 eV, was only estimated. On the saddle as the potential had relaxed it, HSE06 found forces of 0.05 eV/Å (rms), and took 1 step, which moved atoms by up to 0.08 Å.", "Of 7 candidate hops, the potential has a finished band for 5. The search dropped 1 of the 7 beforehand, for lying over about 5 eV halfway or for sliding to another resting place. With no correction for the cell's size, it has the limiting hop's top at 0.93 eV. The lowest hops that this calculation left to the potential are one from Sr1 to Sr2, of 3.84 Å in the bc plane, with its top at 1.43 eV; one from Sr2 to Sr2, of 4.57 Å, at 1.52 eV; one from Sr2 to Sr2, of 5.00 Å along a, at 1.88 eV. Those with no finished band include one from Sr1 to Sr1, of 5.00 Å along a, whose roughly relaxed middle lies at 3.14 eV.", "HSE06's barrier was sought only for the easiest path. In the semilocal functional, the easiest path takes 0.91 eV, and joining hops into one network in all three directions takes 1.36 eV, by a calculation that rests partly on structures which only the potential relaxed.", "In the supercell the potential has 0.93 eV for the saddle that limits its own easiest path, and on the same structures, with no atom moved, a second potential, PET-OMat, has 0.87 eV."]}, "run_times": {"this_property": ["HSE06 single point, 4 runs: from 10 s (7 atoms, 32 k-points) to 97 s (62 atoms, 1 k-point, charged cell) on 16 vCPUs (AMD EPYC), summing to 4.5 min.", "The learned potential PET-MAD, relaxations and nudged elastic bands for a vacancy's hops, then single points of the smaller cell in PET-OMat (62 atoms, at least 5 paths, minima and saddles relaxed again with 251 atoms): 43 min on 16 vCPUs (AMD EPYC).", "The learned potential PET-MAD, finite-difference Hessian to precondition DFT's steps, 2 runs (62 atoms): 47 to 49 s each on 4 vCPUs (AMD EPYC).", "r²SCAN+rVV10 single point, 2 runs (62 atoms, 1 k-point, charged cell): 15 to 16 s each on 16 vCPUs (AMD EPYC).", "Together these used 13 vCPU-hours."]}}